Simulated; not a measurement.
{"formula": "C12H8Ca2O6", "space_group": "P2_1/c", "property": "effective masses", "method": {"name": "r²SCAN+rVV10 without spin–orbit coupling or phonons, as the bare bands' conductivity masses, averaged over each edge's carriers at 300 K", "program": "The DFT code and BoltzTraP2 26.3.1"}, "notes": ["A carrier's mass is the harmonic mean over directions.", "The distance to the next band is the least at one k-point, among the states within 0.1 eV of the edge.", "Values are capped at 50 mₑ. A heavier mass is only rough, and the interpolation's noise can make it far too light.", "Coordinates of k are in the reciprocal axes of the conventional cell.", "The remaining notes are on the crystal's structure and ground state.", "The gap in r²SCAN+rVV10 is typically 20 to 30% too narrow, by our tests."], "caution": "Some of these results are doubtful; see the notes after them.", "structure": {"cell": {"a": 12.527, "b": 7.66, "c": 5.79, "beta": 95.12}, "sites": [["Ca", "4e", 0.0484, 0.1211, 0.2795], ["H", "4e", 0.1203, 0.725, 0.9843], ["H", "4e", 0.2465, 0.5963, 0.7153], ["H", "4e", 0.3733, 0.1429, 0.6287], ["H", "4e", 0.4294, 0.6559, 0.892], ["C", "4e", 0.1894, 0.0717, 0.8084], ["C", "4e", 0.2998, 0.0264, 0.9089], ["C", "4e", 0.3156, 0.5589, 0.6261], ["C", "4e", 0.3866, 0.0757, 0.7937], ["C", "4e", 0.4172, 0.5917, 0.7247], ["C", "4e", 0.4921, 0.0423, 0.8896], ["O", "4e", 0.0582, 0.6626, 0.9184], ["O", "4e", 0.1106, 0.027, 0.9192], ["O", "4e", 0.1784, 0.1581, 0.6227]], "relaxed_in": "r²SCAN+rVV10", "starting_structure": "a measured one from the Crystallography Open Database"}, "values": {"electron_mass_mₑ": 6.4, "electron_masses_by_direction_mₑ": {"at 2° from the normal to the ab plane": 2.5, "at 2° from a": 20, "along b": "over 50"}, "electron_density_of_states_mass_mₑ": 11, "effective_density_of_conduction_states_at_300_K_per_cm3": 9.4e+20, "conduction_bottom_at": "zone-boundary point k = (0.5, 0.5, −0.5)", "distance_to_the_next_conduction_band_eV": 0.0, "hole_mass_mₑ": 5.1, "hole_masses_by_direction_mₑ": {"along b": 3.3, "along c": 3.7, "normal to the bc plane": "over 50"}, "hole_density_of_states_mass_mₑ": 7.4, "effective_density_of_valence_states_at_300_K_per_cm3": 5.1e+20, "valence_top_at": "near k = (0.37, 0, −0.33)", "distance_to_the_next_valence_band_eV": 0.0}, "ground_state": {"method": "r²SCAN+rVV10", "program": "dft", "energy_above_hull_meV_per_atom": 125, "magnetic_order": "none"}, "notes_on_the_results": {"notes": ["Electrons, whose edge lies at the zone-boundary point k = (0.5, 0.5, −0.5): 2.47 mₑ at 2° from the normal to the ab plane, 20.5 at 2° from a and 60 along b, with a harmonic mean of 6.38. Their density-of-states mass, with all bands and valleys, is 11.2 mₑ. Two bands meet at the edge.", "Holes, whose edge lies at a point near k = (0.37, 0, −0.33): 3.27 mₑ along b, 3.66 along c and 210 normal to the bc plane, with a harmonic mean of 5.14. Their density-of-states mass, with all bands and valleys, is 7.41 mₑ. At the edge's own wavevector, the next band lies 0.25 eV lower. Among the states within 0.1 eV of the edge, that vertical distance falls to zero."], "on_the_method": {"known_error": "We have no test on bands as narrow as its electrons' and holes', whose masses depend strongly on the functional, and whose real carriers often hop as small polarons."}}, "run_times": {"this_property": ["r²SCAN+rVV10 single point with band energies, 7 runs (56 atoms, 16 k-points): from 10 s (bands at 2 k-points) to 68 s (bands at 229 k-points) on 16 vCPUs (AMD EPYC), summing to 4.6 min.", "BoltzTraP2, band interpolation and Boltzmann transport (56 atoms, 6 bands, 659 irreducible k-points): 14 s on 4 vCPUs (Intel Xeon).", "Together these used 74 vCPU-minutes."]}}